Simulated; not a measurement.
{"material": "amorphous In₄₂Zn₃₅Ga₂₃ oxide", "nominal_atomic_percent": {"Ga": 9.89, "In": 18.06, "O": 56.99, "Zn": 15.05}, "how_its_cells_were_made": "The learned potential PET-MAD-S 1.6 cooled 6 melts of about 100 atoms (starting temperature 3200 to 3600 K) at 70 to 220 K/ps, with its pressure corrected to DFT's, to 45% of their starting temperature, and then to 300 K in a few ps. VASP, in r²SCAN+rVV10 without spin, then relaxed each glass's atoms and volume at 0 K. Springs kept the hot anions from pairing. So fast a quench leaves more disorder than a real glass has, and the composition may really crystallise or unmix.", "cells": 6, "density": {"method": "The volume that VASP's r²SCAN+rVV10 gave after the learned potential's quench.", "known_error": "It was 4% from the measured density (root mean square) in 45 oxide glasses and dense films.", "g_per_cm3": 6.18}, "thermal_conductivity": {"method": "Calculated by the harmonic theory of Allen and Feldman, in r²SCAN+rVV10 without spin, by our plane-wave PAW DFT code. That relaxed each cell's atoms again at its volume, to 0.003 eV/Å, and found its force constants by perturbation theory, at 500 eV and Γ. They were interpolated to 4×4×4 wavevectors, with the long-ranged forces of the Born charges. A mode's diffusivity sums its couplings to the others by the heat flux, and we gave that sum's delta function a Gaussian's standard deviation of 0.94 to 1 meV, which is four spacings of the lower half of the modes. The modes have Bose–Einstein statistics, and the structure is frozen at every temperature. Anharmonicity, the long free paths of sound waves, any electrons' heat and a film's interfaces are left out.", "known_error": "It usually reads low, and it failed its check on films. For about 55 bulk oxide glasses at room temperature, it gave a median 0.8 of the measured value, and 0.65 to 1.1 for eight in ten. About a quarter of those were measured as diffusivities, which we multiplied by our own heat capacities. For 19 oxide and nitride films the median was 0.8 too, but that range was 0.5 to 1.6, and it predicted the changes between one laboratory's films no better than assuming none. In–Zn and In–Ga–Zn oxides read 0.45 to 0.75, and no oxide of Hf or Zr could be checked. Other temperatures are nearly unchecked, and the cold values can be much lower still, as Si₃N₄'s was at 100 K.", "numerical_tests": "In tests on three to fourteen oxide cells each, other k-points, a higher cutoff or HSE06 moved the value at 300 K by under 2%. Twice the atoms moved Al₂O₃'s by 2%, and SiO₂'s by −1 ± 8%. VASP's force constants, with our own sum, agreed within 3% in two cells.", "at_300_k_w_per_m_k": 0.779, "its_standard_error_over_the_cells": 0.01, "by_cell_at_300_k_w_per_m_k": {"1": 0.792, "2": 0.814, "3": 0.772, "4": 0.789, "5": 0.761, "6": 0.748}, "thermal_diffusivity_at_300_k_mm2_per_s": 0.298, "by_temperature_w_per_m_k": {"100 K": 0.453, "150 K": 0.586, "200 K": 0.676, "250 K": 0.738, "300 K": 0.779, "400 K": 0.83, "500 K": 0.857, "600 K": 0.873}}, "minimum_thermal_conductivity": {"method": "Cahill and Pohl's formula, for comparison, with the speeds of sound from Voigt's averages of VASP's r²SCAN+rVV10 elastic constants. For those a learned potential proposed how the ions follow a strain.", "known_error": "For about 75 oxides and nitrides, the value at 300 K was a median 1.0 times the measured one, and 0.7 to 1.6 for eight in ten. Such cells' Young's moduli average about a fifth under the measured ones, so the speeds are probably a tenth low.", "longitudinal_and_transverse_speeds_km_per_s": [5.0, 2.49], "at_300_k_w_per_m_k": 0.92, "at_high_temperature_w_per_m_k": 1.0}, "thermodynamics": {"method": "Our harmonic sums over the same r²SCAN+rVV10 modes of our DFT code, at constant volume.", "known_error": "They weren't checked against measurements. They leave out anharmonicity, expansion, the glass transition and the configurational entropy.", "heat_capacity_j_per_g_k": {"100 K": 0.194, "150 K": 0.278, "200 K": 0.343, "250 K": 0.389, "300 K": 0.423, "400 K": 0.464, "500 K": 0.487, "600 K": 0.501}, "vibrational_entropy_at_300_k_j_per_k_and_mole_of_atoms": 22.2, "zero_point_energy_mev_per_atom": 61.3}, "vibrations": {"method": "Our sums over the same harmonic r²SCAN+rVV10 modes and Allen–Feldman diffusivities of our DFT code, with the cells pooled. A participation ratio is 1 where all atoms share a mode's energy equally.", "known_error": "They weren't checked against measurements. In four cells of various glasses, VASP's wavenumbers agreed within about 5 cm⁻¹ (root mean square). So small a cell describes the lowest band poorly, and overstates a localised mode's participation ratio.", "columns": ["per cent of the modes", "their mean diffusivity in mm²/s", "per cent of the conductivity at 300 K", "their mean participation ratio at Γ", "per cent of the infrared intensity at Γ, by the Born charges of every cell"], "by_wavenumber_per_cm": {"0 to 50": [1.9, 0.848, 6.7, 0.19, 0.2], "50 to 100": [9.8, 0.454, 18.8, 0.29, 1.5], "100 to 150": [12.7, 0.381, 20.0, 0.34, 2.6], "150 to 200": [10.2, 0.355, 14.5, 0.37, 4.1], "200 to 250": [8.6, 0.264, 8.8, 0.37, 4.9], "250 to 300": [7.4, 0.192, 5.2, 0.34, 7.3], "300 to 350": [6.3, 0.188, 4.1, 0.28, 11.3], "350 to 400": [6.1, 0.216, 4.3, 0.25, 15.3], "400 to 450": [6.1, 0.224, 4.2, 0.25, 16.5], "450 to 500": [6.4, 0.233, 4.2, 0.24, 11.3], "500 to 550": [6.6, 0.226, 3.9, 0.25, 9.5], "550 to 600": [6.0, 0.201, 2.8, 0.22, 5.4], "600 to 650": [5.1, 0.158, 1.7, 0.16, 4.4], "650 to 700": [3.7, 0.09, 0.6, 0.1, 2.8], "700 to 750": [1.9, 0.05, 0.2, 0.05, 1.6], "750 to 800": [1.0, 0.021, 0.0, 0.02, 1.2], "800 to 850": [0.1, 0.005, 0.0, 0.01, 0.1]}}, "dielectric_response": {"method": "Perturbation theory in r²SCAN+rVV10 by our DFT code, on a shifted 2×2×2 mesh, with the ions' part from the harmonic modes at Γ. One soft mode can dominate that part in a cell, so these are medians over every cell.", "known_error": "These weren't themselves checked against measurements. In 356 oxide cells both constants were a median 2% above those of a method in VASP, whose static constant erred by about 25% against measured oxides. That one was 1.6 to 1.8 times too high for five of nine films with much La or Zr, and only 0.4 to 0.6 of the four highest measured constants, those of Nb₂O₅, SrTa₂O₆, LaLuO₃ and a bismuth borate.", "electronic_dielectric_constant": 4.31, "static_dielectric_constant": 14.8, "mean_born_charges_e": {"Ga": 2.95, "In": 3.24, "O": -2.1, "Zn": 2.14}}, "notes_on_the_results": {"remarks": ["1 of the 6 melts showed Bragg peaks at first, and ended amorphous only when cooled again, faster."]}, "run_times": ["r²SCAN+rVV10 relaxation, perturbation theory with a field and Allen–Feldman sums in our DFT code, 6 runs (100 atoms): 615 to 933 s each on 16 vCPUs (AMD EPYC)."]}